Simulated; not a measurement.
{"material": "LaAl₀.₅Sc₀.₅O₃/NaTa₀.₅Nb₀.₅O₃ on NaTa₀.₅Nb₀.₅O₃(001)", "family": "junctions of perovskite oxides", "design": {"substrate": "NaTa0.5Nb0.5O3", "face": "001", "first": "LaAl0.5Sc0.5O3", "second": "NaTa0.5Nb0.5O3"}, "junction": "LaAl₀.₅Sc₀.₅O₃/NaTa₀.₅Nb₀.₅O₃ on NaTa₀.₅Nb₀.₅O₃(001)", "structure": "perovskite", "substrate": "NaTa₀.₅Nb₀.₅O₃", "face": "(001)", "method": {"program": "dft", "version": "0.2.0 for most permittivities and relaxations of superlattices", "settings": "PAW at 520 eV. Each layer is relaxed in r²SCAN as a strained bulk crystal. Its band edges are those of a dielectric-dependent hybrid, which is PBE0 with its share of exact exchange set once to the inverse of the layer's electronic permittivity in r²SCAN. r²SCAN adds the shifts from a finer k-mesh and from spin–orbit coupling. The potentials at the atoms of an r²SCAN superlattice line up the two layers, whose middles are held while the interfaces relax, and the barriers are the mean of its two interfaces'."}, "check_against_measurements": {"summary": "The barrier for holes was compared with five measured junctions (Schafranek et al., 2011; Treske et al., 2015; Baniecki et al., 2017; Kim et al., 2019; Hoffmann et al., 2026), which are too few for a verdict. Two of the five are photoemission values that their authors think 0.3 and 0.4 eV too small, and two more junctions were left out since laboratories disagree. Its mean error was 0.58 eV in a value, more than the measured values' mean size of 0.34 eV, and 0.43 eV in a change between two junctions, which beats predicting no change (0.73 eV) only through one of the five. Two barriers calculated as 1.1 eV were measured as 0.16 and 0.30 eV, and one calculated as −0.54 eV as 0.15 eV. HSE06, which hadn't been chosen beforehand, did better on the same five, with 0.37 eV in a value and 0.16 eV in a change. The barrier for electrons did worse than predicting no change, with a mean error of 1.2 eV on six junctions, whose values were derived from valence offsets and gaps, or from tunnelling fits that their authors call underestimates (Kim et al., 2017 and 2019; Cho et al., 2021). Alloys and the gaps are unchecked.", "properties": {"barrier for holes": {"bar": "missed, with too few cases, an error in a change of 0.43 eV, against a bar of 0.35 and 0.73 for predicting no change, and an error in a value of 0.58 eV, against a bar of 0.17", "least_change_taken_as_resolved": "0.75 eV"}}, "failed": {"barrier for electrons": "an error in a change of 0.83 eV, against a bar of 0.13 and 0.27 for predicting no change"}}, "warnings": "An alloy is one small ordered cell, the interfaces are undoped, and the atoms don't vibrate. Whether a layer could be grown, or would relax its strain, separate or take another structure, is untested. Each bulk layer keeps a centre of inversion, so a ferroelectric is calculated unpolarised. The superlattice's free planes can polarise. In five junctions with a titanate, barring their moves in the plane changed the r²SCAN line-up by up to 0.05 eV. Relaxed in the DFT code's r²SCAN, eleven alloys' lattice constants lay from 0.1% below to 0.8% above the interpolated ones, so an alloy's strains can be out by that much. Two B cations in equal amounts are in rock-salt order, whose gap may be far from a random alloy's. The layers share an AO plane at one interface and a BO₂ plane at the other, and the barriers are the mean of the two. Those planes leave no charge even where the cations' valences differ, so any electron gas is left out.", "definitions": "The barrier for electrons is the second layer's conduction edge less the first's, and that for holes is the first's valence edge less the second's. Of the four methods, the last is the result, and the only one that the check against measurements speaks of. The substrate only sets the lattice in the plane. Strain is positive under tension, against a lattice that in an alloy is interpolated linearly between calculated ones.", "barriers_from_the_first_layer_into_the_second_eV": {"r²SCAN": {"electrons": -2.366, "holes": 0.266}, "HSE06": {"electrons": -2.554, "holes": 0.225}, "dielectric-dependent hybrid": {"electrons": -2.613, "holes": 0.081}, "that hybrid with spin–orbit coupling": {"electrons": -2.675, "holes": 0.1}}, "calculated_alignment": "between straddling and staggered, as one barrier is under 0.1 eV", "layers": [{"material": "LaAl₀.₅Sc₀.₅O₃", "is_an_ordered_model_of_an_alloy": true, "strains_along_the_cell_vectors_in_the_plane_percent": [-1.03, -1.03], "principal_strains_in_the_plane_percent": [-1.03, -1.03], "strain_along_the_growth_percent": 0.93, "mean_bonds_A": {"Al–O": 1.911, "Sc–O": 2.071}, "mean_B_O_B_angles_degrees": {"in the plane": 158.2, "across the plane": 157.5}, "electronic_permittivity_r2scan": 4.55, "share_of_exact_exchange": 0.22, "orbitals_of_the_edges_r2scan": {"valence": {"O 2p": 0.968, "La 5p": 0.013, "La 5d": 0.008, "La 4f": 0.007}, "conduction": {"O 2p": 0.036, "Sc 3d": 0.359, "La 5d": 0.127, "La 4f": 0.473}}, "gap_eV": {"r²SCAN": 4.896, "HSE06": 6.069, "dielectric-dependent hybrid": 6.543, "that hybrid with spin–orbit coupling": 6.534}, "structure_before_relaxing_A": {"symbols": ["O", "O", "O", "O", "O", "O", "O", "O", "O", "O", "O", "O", "Al", "Sc", "Sc", "Al", "La", "La", "La", "La"], "cell": [[5.491, 0.0, 0.0], [0.0, 5.491, 0.0], [0.0, 0.0, 7.894767]], "positions": [[1.235475, 1.510025, -0.197371], [3.980975, 1.235475, 0.197371], [1.510025, 4.255525, -0.197371], [4.255525, 3.980975, 0.197371], [0.274548, 0.0, 1.973692], [2.470952, 2.7455, 1.973692], [1.235475, 1.510025, 4.144754], [3.980975, 1.235475, 3.750013], [1.510025, 4.255525, 4.144754], [4.255525, 3.980975, 3.750013], [-0.274548, 0.0, 5.921075], [3.020048, 2.7455, 5.921075], [0.0, 0.0, 0.0], [2.7455, 2.7455, 0.0], [0.0, 0.0, 3.947383], [2.7455, 2.7455, 3.947383], [2.7455, 0.0, 1.973692], [0.0, 2.7455, 1.973692], [2.7455, 0.0, 5.921075], [0.0, 2.7455, 5.921075]]}, "structure_after_relaxing_A": {"symbols": ["O", "O", "O", "O", "O", "O", "O", "O", "O", "O", "O", "O", "Al", "Sc", "Sc", "Al", "La", "La", "La", "La"], "cell": [[5.491, 0.0, 0.0], [0.0, 5.491, 0.0], [0.0495, 0.0, 7.918623]], "positions": [[1.200482, 1.477949, 7.617675], [4.029954, 1.161377, 0.301403], [1.510546, 4.329623, 7.617221], [4.340018, 4.013051, 0.300949], [0.400625, 0.056507, 1.901085], [2.369625, 2.802007, 2.058226], [1.309204, 1.584123, 4.260714], [3.921232, 1.267551, 3.658363], [1.619268, 4.223449, 4.26026], [4.231296, 3.906877, 3.657909], [5.139875, -0.056507, 6.017538], [3.170875, 2.688993, 5.860397], [0.0, 0.0, -0.0], [2.7455, 2.7455, -0.0], [0.02475, 0.0, 3.959312], [2.77025, 2.7455, 3.959312], [2.795213, -0.120266, 1.987157], [-0.024963, 2.625234, 1.972154], [2.745287, 0.120266, 5.931466], [0.074463, 2.865766, 5.946469]]}}, {"material": "NaTa₀.₅Nb₀.₅O₃", "is_an_ordered_model_of_an_alloy": true, "strains_along_the_cell_vectors_in_the_plane_percent": [0.0, 0.0], "principal_strains_in_the_plane_percent": [0.0, 0.0], "strain_along_the_growth_percent": 0.15, "mean_bonds_A": {"Ta–O": 1.981, "Nb–O": 1.983}, "mean_B_O_B_angles_degrees": {"in the plane": 156.5, "across the plane": 157.8}, "electronic_permittivity_r2scan": 5.14, "share_of_exact_exchange": 0.195, "orbitals_of_the_edges_r2scan": {"valence": {"O 2p": 0.99}, "conduction": {"O 2p": 0.023, "Ta 5d": 0.408, "Nb 4d": 0.567}}, "gap_eV": {"r²SCAN": 2.796, "HSE06": 3.741, "dielectric-dependent hybrid": 4.011, "that hybrid with spin–orbit coupling": 3.959}, "structure_before_relaxing_A": {"symbols": ["O", "O", "O", "O", "O", "O", "O", "O", "O", "O", "O", "O", "Ta", "Nb", "Nb", "Ta", "Na", "Na", "Na", "Na"], "cell": [[5.491, 0.0, 0.0], [0.0, 5.491, 0.0], [0.0, 0.0, 7.766]], "positions": [[1.235475, 1.510025, -0.194136], [3.980975, 1.235475, 0.194136], [1.510025, 4.255525, -0.194136], [4.255525, 3.980975, 0.194136], [0.27457, 0.0, 1.9415], [2.47093, 2.7455, 1.9415], [1.235475, 1.510025, 4.077136], [3.980975, 1.235475, 3.688864], [1.510025, 4.255525, 4.077136], [4.255525, 3.980975, 3.688864], [-0.27457, 0.0, 5.8245], [3.02007, 2.7455, 5.8245], [0.0, 0.0, 0.0], [2.7455, 2.7455, 0.0], [0.0, 0.0, 3.883], [2.7455, 2.7455, 3.883], [2.7455, 0.0, 1.9415], [0.0, 2.7455, 1.9415], [2.7455, 0.0, 5.8245], [0.0, 2.7455, 5.8245]]}, "structure_after_relaxing_A": {"symbols": ["O", "O", "O", "O", "O", "O", "O", "O", "O", "O", "O", "O", "Ta", "Nb", "Nb", "Ta", "Na", "Na", "Na", "Na"], "cell": [[5.491, 0.0, 0.0], [0.0, 5.491, 0.0], [-0.000189, 0.0, 7.777749]], "positions": [[1.158606, 1.583044, 7.507061], [3.90628, 1.161435, 0.27056], [1.584531, 4.329565, 7.507189], [4.332205, 3.907956, 0.270689], [0.373944, 0.076251, 1.943396], [2.371462, 2.821751, 1.945479], [1.160685, 1.584065, 4.159435], [3.9042, 1.162456, 3.618186], [1.586611, 4.328544, 4.159563], [4.330126, 3.906935, 3.618314], [5.116867, -0.076251, 5.834354], [3.119349, 2.669249, 5.832271], [-0.0, 0.0, 0.0], [2.7455, 2.7455, -0.0], [-9.5e-05, 0.0, 3.888875], [2.745405, 2.7455, 3.888875], [2.762499, -0.132996, 1.944374], [-0.017094, 2.612504, 1.944501], [2.728312, 0.132996, 5.833375], [0.016905, 2.878496, 5.833249]]}}], "superlattice": {"thicknesses_A": {"LaAl₀.₅Sc₀.₅O₃": 21.8, "NaTa₀.₅Nb₀.₅O₃": 25.3}, "atoms_held": [1, 3, 6, 8, 11, 14, 17, 20, 23, 26, 29, 31, 34, 36, 39, 42, 45, 48, 51, 53, 56, 59, 63, 66, 70, 73, 76, 79, 82, 85, 89, 92, 95, 98, 102, 105, 108, 111, 115, 118], "structure_before_relaxing_A": {"symbols": ["O", "O", "O", "O", "O", "O", "O", "O", "O", "O", "O", "O", "O", "O", "O", "O", "O", "O", "O", "O", "O", "O", "O", "O", "O", "O", "O", "O", "O", "O", "O", "O", "O", "Al", "Al", "Al", "Sc", "Sc", "Sc", "Sc", "Sc", "Al", "Al", "Al", "La", "La", "La", "La", "La", "La", "La", "La", "La", "La", "La", "O", "O", "O", "O", "O", "O", "O", "O", "O", "O", "O", "O", "O", "O", "O", "O", "O", "O", "O", "O", "O", "O", "O", "O", "O", "O", "O", "O", "O", "O", "O", "O", "O", "O", "O", "O", "O", "O", "O", "Ta", "Ta", "Ta", "Nb", "Nb", "Nb", "Nb", "Nb", "Nb", "Nb", "Ta", "Ta", "Ta", "Na", "Na", "Na", "Na", "Na", "Na", "Na", "Na", "Na", "Na", "Na", "Na", "Na"], "cell": [[5.491, 0.0, 0.0], [0.0, 5.491, 0.0], [0.135511, 0.0, 47.053898]], "positions": [[1.286493, 1.477949, 46.752949], [1.200482, 1.477949, 7.617675], [1.249982, 1.477949, 15.536298], [4.079454, 1.161377, 8.220026], [4.128954, 1.161377, 16.138649], [1.596557, 4.329623, 46.752495], [1.510546, 4.329623, 7.617221], [1.560046, 4.329623, 15.535844], [4.389518, 4.013051, 8.219572], [4.439018, 4.013051, 16.138195], [0.400625, 0.056507, 1.901085], [0.450125, 0.056507, 9.819708], [0.499625, 0.056507, 17.738331], [2.369625, 2.802007, 2.058226], [2.419125, 2.802007, 9.976849], [2.468625, 2.802007, 17.895472], [1.309204, 1.584123, 4.260714], [1.358704, 1.584123, 12.179337], [1.408204, 1.584123, 20.09796], [3.921232, 1.267551, 3.658363], [3.970732, 1.267551, 11.576986], [4.020232, 1.267551, 19.495609], [1.619268, 4.223449, 4.26026], [1.668768, 4.223449, 12.178883], [1.718268, 4.223449, 20.097506], [4.231296, 3.906877, 3.657909], [4.280796, 3.906877, 11.576532], [4.330296, 3.906877, 19.495155], [5.139875, 5.434493, 6.017538], [5.189375, 5.434493, 13.936161], [3.170875, 2.688993, 5.860397], [3.220375, 2.688993, 13.77902], [3.269875, 2.688993, 21.697643], [0.0, 0.0, -0.0], [0.0495, 0.0, 7.918623], [0.099, 0.0, 15.837246], [2.795, 2.7455, 7.918623], [2.8445, 2.7455, 15.837246], [0.02475, 0.0, 3.959312], [0.07425, 0.0, 11.877935], [0.12375, 0.0, 19.796558], [2.77025, 2.7455, 3.959312], [2.81975, 2.7455, 11.877935], [2.86925, 2.7455, 19.796558], [2.795213, 5.370734, 1.987157], [2.844713, 5.370734, 9.90578], [2.894213, 5.370734, 17.824403], [5.466037, 2.625234, 1.972154], [5.515537, 2.625234, 9.890777], [0.074037, 2.625234, 17.8094], [2.745287, 0.120266, 5.931466], [2.794787, 0.120266, 13.850089], [0.074463, 2.865766, 5.946469], [0.123963, 2.865766, 13.865092], [0.173463, 2.865766, 21.783715], [1.294873, 1.583044, 23.449962], [1.294684, 1.583044, 31.227711], [1.294495, 1.583044, 39.00546], [4.042358, 1.161435, 23.99121], [4.042169, 1.161435, 31.768959], [4.04198, 1.161435, 39.546708], [3.90628, 1.161435, 0.27056], [1.720798, 4.329565, 23.45009], [1.720609, 4.329565, 31.227839], [1.72042, 4.329565, 39.005588], [4.468283, 3.907956, 23.991339], [4.468094, 3.907956, 31.769088], [4.467905, 3.907956, 39.546837], [4.332205, 3.907956, 0.270689], [0.510022, 0.076251, 25.664046], [0.509833, 0.076251, 33.441795], [0.509644, 0.076251, 41.219544], [2.50754, 2.821751, 25.666129], [2.507351, 2.821751, 33.443878], [2.507162, 2.821751, 41.221627], [1.296763, 1.584065, 27.880085], [1.296574, 1.584065, 35.657834], [1.296385, 1.584065, 43.435583], [4.040278, 1.162456, 27.338836], [4.040089, 1.162456, 35.116585], [4.0399, 1.162456, 42.894334], [1.722689, 4.328544, 27.880213], [1.7225, 4.328544, 35.657962], [1.722311, 4.328544, 43.435711], [4.466204, 3.906935, 27.338964], [4.466015, 3.906935, 35.116713], [4.465826, 3.906935, 42.894462], [5.253134, 5.414749, 21.777255], [5.252945, 5.414749, 29.555004], [5.252756, 5.414749, 37.332753], [5.252567, 5.414749, 45.110502], [3.255427, 2.669249, 29.552921], [3.255238, 2.669249, 37.33067], [3.255049, 2.669249, 45.108419], [0.136078, 0.0, 23.72065], [0.135889, 0.0, 31.498399], [0.1357, 0.0, 39.276148], [2.881578, 2.7455, 23.72065], [2.881389, 2.7455, 31.498399], [2.8812, 2.7455, 39.276148], [2.7455, 2.7455, -0.0], [0.135983, 0.0, 27.609525], [0.135794, 0.0, 35.387274], [0.135605, 0.0, 43.165023], [2.881483, 2.7455, 27.609525], [2.881294, 2.7455, 35.387274], [2.881105, 2.7455, 43.165023], [2.898577, 5.358004, 25.665024], [2.898388, 5.358004, 33.442773], [2.898199, 5.358004, 41.220522], [0.118984, 2.612504, 25.665151], [0.118795, 2.612504, 33.4429], [5.609606, 2.612504, 41.220649], [2.864579, 0.132996, 21.776276], [2.86439, 0.132996, 29.554025], [2.864201, 0.132996, 37.331774], [2.864012, 0.132996, 45.109523], [0.152983, 2.878496, 29.553899], [0.152794, 2.878496, 37.331648], [0.152605, 2.878496, 45.109397]]}, "structure_after_relaxing_A": {"symbols": ["O", "O", "O", "O", "O", "O", "O", "O", "O", "O", "O", "O", "O", "O", "O", "O", "O", "O", "O", "O", "O", "O", "O", "O", "O", "O", "O", "O", "O", "O", "O", "O", "O", "Al", "Al", "Al", "Sc", "Sc", "Sc", "Sc", "Sc", "Al", "Al", "Al", "La", "La", "La", "La", "La", "La", "La", "La", "La", "La", "La", "O", "O", "O", "O", "O", "O", "O", "O", "O", "O", "O", "O", "O", "O", "O", "O", "O", "O", "O", "O", "O", "O", "O", "O", "O", "O", "O", "O", "O", "O", "O", "O", "O", "O", "O", "O", "O", "O", "O", "Ta", "Ta", "Ta", "Nb", "Nb", "Nb", "Nb", "Nb", "Nb", "Nb", "Ta", "Ta", "Ta", "Na", "Na", "Na", "Na", "Na", "Na", "Na", "Na", "Na", "Na", "Na", "Na", "Na"], "cell": [[5.491, 0.0, 0.0], [0.0, 5.491, 0.0], [0.135511, 0.0, 47.053898]], "positions": [[1.489177, 1.340745, 46.917727], [1.200482, 1.477949, 7.617675], [1.233922, 1.487366, 15.544709], [4.079454, 1.161377, 8.220026], [4.113568, 1.14506, 16.142939], [1.50847, 4.121511, 46.919134], [1.510546, 4.329623, 7.617221], [1.563859, 4.334351, 15.519445], [4.389518, 4.013051, 8.219572], [4.445868, 4.002669, 16.116828], [0.343465, 0.006259, 1.895372], [0.450125, 0.056507, 9.819708], [0.490596, 0.019548, 17.726075], [2.416958, 2.765553, 2.013219], [2.419125, 2.802007, 9.976849], [2.492515, 2.813217, 17.86868], [1.288274, 1.606451, 4.219436], [1.358704, 1.584123, 12.179337], [1.447586, 1.528634, 19.987713], [3.898314, 1.25484, 3.668419], [3.970732, 1.267551, 11.576986], [4.110989, 1.351239, 19.466188], [1.633237, 4.237246, 4.213939], [1.668768, 4.223449, 12.178883], [1.627176, 4.109563, 20.066832], [4.239905, 3.889942, 3.665555], [4.280796, 3.906877, 11.576532], [4.288598, 3.924405, 19.548339], [5.144255, 5.432391, 6.010339], [5.189375, 5.434493, 13.936161], [3.15608, 2.689669, 5.854555], [3.220375, 2.688993, 13.77902], [3.202942, 2.609245, 21.805444], [-0.003099, -0.028204, -0.01569], [0.0495, 0.0, 7.918623], [0.095043, -0.004854, 15.83433], [2.795, 2.7455, 7.918623], [2.847166, 2.750139, 15.832229], [0.00944, 0.005962, 3.946282], [0.07425, 0.0, 11.877935], [0.141105, -0.014764, 19.774206], [2.776241, 2.747484, 3.955782], [2.81975, 2.7455, 11.877935], [2.854751, 2.723071, 19.750657], [2.75992, 5.414871, 1.967407], [2.844713, 5.370734, 9.90578], [2.895969, 5.391242, 17.865791], [5.469576, 2.678206, 1.961891], [5.515537, 2.625234, 9.890777], [0.083551, 2.635584, 17.786241], [2.741712, 0.120203, 5.92636], [2.794787, 0.120266, 13.850089], [0.071557, 2.868439, 5.944659], [0.123963, 2.865766, 13.865092], [0.185527, 2.799001, 21.544887], [1.210306, 1.625893, 23.506003], [1.294684, 1.583044, 31.227711], [1.303862, 1.581204, 39.011784], [3.985829, 1.104426, 24.073513], [4.042169, 1.161435, 31.768959], [4.037238, 1.162631, 39.553892], [4.127184, 1.31843, 0.34509], [1.680258, 4.296323, 23.375282], [1.720609, 4.329565, 31.227839], [1.735172, 4.334754, 39.014906], [4.505462, 3.828185, 23.942765], [4.468094, 3.907956, 31.769088], [4.477665, 3.88688, 39.554067], [4.15773, 4.094594, 0.346771], [0.521604, 0.051261, 25.677667], [0.509833, 0.076251, 33.441795], [0.487483, 0.081472, 41.239378], [2.503193, 2.885184, 25.670627], [2.507351, 2.821751, 33.443878], [2.498642, 2.82947, 41.22757], [1.273827, 1.611201, 27.86195], [1.296574, 1.584065, 35.657834], [1.28693, 1.607333, 43.457464], [4.034092, 1.169856, 27.325278], [4.040089, 1.162456, 35.116585], [4.03305, 1.175198, 42.93988], [1.735051, 4.353175, 27.90342], [1.7225, 4.328544, 35.657962], [1.735588, 4.343055, 43.452], [4.465908, 3.915857, 27.34714], [4.466015, 3.906935, 35.116713], [4.457763, 3.914859, 42.94107], [5.222257, 5.512492, 21.852332], [5.246338, 5.43097, 29.555519], [5.252756, 5.414749, 37.332753], [5.307118, 5.4407, 45.180457], [3.250003, 2.671952, 29.549129], [3.255238, 2.669249, 37.33067], [3.256289, 2.707485, 45.120974], [0.174371, -0.049586, 23.733139], [0.135889, 0.0, 31.498399], [0.08753, -0.023567, 39.344961], [2.936094, 2.65604, 23.722574], [2.881389, 2.7455, 31.498399], [2.82833, 2.742108, 39.234471], [2.708118, 2.718172, -0.098006], [0.16105, -0.077216, 27.625762], [0.135794, 0.0, 35.387274], [0.116634, -0.067146, 43.299337], [2.873868, 2.672244, 27.60202], [2.881294, 2.7455, 35.387274], [2.837765, 2.691552, 43.106606], [2.91294, 5.282088, 25.733985], [2.898388, 5.358004, 33.442773], [2.87163, 5.350056, 41.242316], [0.134543, 2.552926, 25.715387], [0.118795, 2.612504, 33.4429], [5.56664, 2.562805, 41.250969], [2.877746, 0.047695, 21.507639], [2.882329, 0.1057, 29.58284], [2.864201, 0.132996, 37.331774], [2.863042, 0.031177, 45.154987], [0.138941, 2.838059, 29.573296], [0.152794, 2.878496, 37.331648], [0.13039, 2.777023, 45.161155]]}}, "run_times": ["r²SCAN relaxation of a strained layer in the DFT code, 4 runs (20 atoms): 45 to 83 s each on 16 vCPUs (AMD EPYC, Intel Xeon).", "r²SCAN bands and permittivity of a strained layer in the DFT code, 2 runs (20 atoms): 49 to 310 s each on 16 vCPUs (AMD EPYC, Intel Xeon).", "r²SCAN, HSE06, dielectric-dependent hybrid and spin–orbit levels of a strained layer in the DFT code, 2 runs (20 atoms): 90 to 110 s each on 16 vCPUs (AMD EPYC).", "r²SCAN relaxation of the superlattice (120 atoms): 323 s on 16 vCPUs (AMD EPYC)."]}